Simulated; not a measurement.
{"formula": "CaHfAs2", "space_group": "R-3m", "property": "orbital make-up of the electronic states", "method": {"name": "r²SCAN, with Löwdin's projections of the states", "program": "our DFT code", "known_error": "In our tests on 61 crystals, our DFT code and VASP agreed within 0.05 eV on a centre and 1 point on a share nine times in ten, but another choice of orbitals often changes a share by 10 to 60% of itself, and typically moves a centre by 0.1 eV, or by 0.3 for an early metal's d and 0.7 for a metal's p."}, "notes": ["Our DFT code projects the states on free atoms' orbitals, made orthogonal by Löwdin's method, and our own script averages over energy, so counts and shares are approximate.", "A shell's centre is the mean energy of the middle 80% of its filled states, over all its element's atoms, and its marks are the means around their 10% and 90% points. Its count includes its share of the bonds, so a formally empty shell has one too.", "Energies are from the Fermi level, and states are counted down to −17 eV. A shell may have gaps between its marks, so its centre is a mean and needn't be a level. Weight in a distant band can pull a mark far out, and the centre too.", "Densities of states are of both spins, and are converged to about 5%, except beside narrow peaks and in dips. Those at the Fermi level are averaged over about 0.1 eV, so beside a steep edge they take in its tail.", "The rest of the states lies in shells that aren't named, such as most elements' outer s, or in no orbital, as between the atoms. Most metals' empty p shells aren't projected on, so their neighbours' counts and shares take in part of that weight.", "The empty d shell of Ca is projected on for the shares, and not for the counts.", "The d shell of Ca is wide enough to take in part of the neighbours' states, so its weight at the Fermi level can be too high.", "These states are calculated without spin–orbit coupling, which would split Hf 5d."], "structure": {"cell": {"a": 3.941, "c": 20.302}, "sites": [["Ca", "3a", 0, 0, 0], ["Hf", "3b", 0, 0, 0.5], ["As", "6c", 0, 0, 0.2413]], "relaxed_in": "r²SCAN", "starting_structure": "a calculated one from the Alexandria database"}, "values": {"filled_shells": {"Hf 5d": {"electrons_per_atom": 2.7, "centre_eV": null, "lower_mark_eV": null, "upper_mark_eV": -1.5}, "As 4s": {"electrons_per_atom": 1.6, "centre_eV": -10.71, "lower_mark_eV": -11.5, "upper_mark_eV": -8.9}, "As 4p": {"electrons_per_atom": 4.3, "centre_eV": -2.62, "lower_mark_eV": -4.3, "upper_mark_eV": -1.1}}, "states_at_the_fermi_level_per_eV_per_atom": 0.11, "mean_states_per_eV_per_atom_in_ranges_from_the_fermi_level": {"−1.5 to 0 eV": 0.34, "−0.3 to 0 eV": 0.098, "0 to 0.3 eV": 0.11, "0 to 1.5 eV": 0.3}, "shares_at_the_fermi_level_percent": {"As 4p": 41, "Hf 5d": 38, "Ca 3d": 17, "the rest": 4}, "states_at_the_fermi_level_per_eV_per_atom_of_its_element": {"Ca 3d": 0.072, "Hf 5d": 0.16, "As 4s": 0.001, "As 4p": 0.087}}, "ground_state": {"method": "r²SCAN", "program": "our DFT code", "energy_above_hull_meV_per_atom": 0, "magnetic_order": "none"}, "notes_on_the_results": {"notes": ["Part of Hf 5d lies far down, among the s bands, which pull its lower mark down to −9.1 eV, and can pull its centre too, which comes out at −3.28 eV, so neither is given as a value.", "Within 1.5 eV of the Fermi level the density of states, per eV and atom and averaged over about 0.1 eV, is highest (0.77) at −1.35 eV. Within 1.5 eV of the Fermi level it is lowest (0.097) at −0.15 eV."]}, "run_times": {"this_property": ["Our DFT code, r²SCAN single point with density of states, 2 runs (4 atoms, 11×11×11 k-mesh, 20×20×20 k-mesh for the density of states): 10 to 17 s each on 16 vCPUs (AMD EPYC).", "Of these, the runs added for the analysis of the shells (methods run: r²SCAN) used 2.7 vCPU-minutes.", "Of these, the runs added for the analysis of the Fermi level (methods run: r²SCAN) used 4.5 vCPU-minutes.", "A calculation may also rest on runs that weren't added for it."]}}